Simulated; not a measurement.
{"formula": "TaFe4Ni", "space_group": "F-43m", "property": "magnetocrystalline anisotropy and orbital moments", "method": {"name": "r²SCAN with spin–orbit coupling, by second variation with a local stand-in for r²SCAN's exchange–correlation kernel in the spins' response", "program": "dft", "known_error": "We haven't tested its orbital moments against measurements."}, "notes": ["Orbital moments are means over a site's atoms, within atomic spheres, in second variation, and positive where parallel to the atom's spin.", "The finest k-mesh has 512 points, with 54 empty bands and a smearing of 0.1 eV.", "The remaining notes are on the crystal's structure and ground state.", "r²SCAN puts the magnetic metals Cr, Fe and Co too low in energy beside many of their compounds, so one that has been made can seem unstable, most of all where that element is among its competing phases.", "r²SCAN can give a metal moments that are too large, or that the real one lacks, and can choose the wrong order."], "structure": {"cell": {"a": 6.695}, "sites": [["Ta", "4a", 0, 0, 0], ["Fe", "16e", 0.6255, 0.6255, 0.6255], ["Ni", "4c", 0.25, 0.25, 0.25]], "relaxed_in": "r²SCAN", "starting_structure": "a calculated one from the Alexandria database"}, "values": {"anisotropy_constant_MJ_per_m3": null, "spin_magnetisation_T": 1.42, "orbital_moments_μB": {"spins along a": {"Ta": -0.049, "Fe": 0.054, "Ni": 0.091}}}, "ground_state": {"method": "r²SCAN", "program": "dft", "energy_above_hull_meV_per_atom": 130, "magnetic_order": "ferrimagnetic"}, "notes_on_the_results": {"notes": ["Spin–orbit coupling is added to the collinear state by second variation. In r²SCAN the spin moments within atomic spheres are Ta −0.63, Fe 2.44, Ni 0.70 μB.", "The crystal and its order are cubic, so to second order in the coupling no direction is favoured. The fourth-order constant that is left isn't calculated. In a metal it is usually some hundredths of a MJ/m³, but can be much more where an atom has a large orbital moment."]}, "run_times": {"this_property": ["r²SCAN single point with force-theorem magnetic anisotropy (6 atoms, 8×8×8 k-mesh, spin-polarised): 75 s on 4 vCPUs (Intel Xeon)."]}}